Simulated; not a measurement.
{"formula": "Nb6WMo", "space_group": "Amm2", "property": "Bader charges", "method": {"name": "r²SCAN, with Bader's analysis of the density", "program": "our DFT code", "known_error": "In our tests on over 100 crystals, our DFT code's and VASP's mean charges of an element differed by 0.01 e in the median, and by about 0.3 e at most, in perchlorates, where our DFT code's match a calculation with all the electrons."}, "notes": ["Sites are numbered by element in the order of the structure's list, and are given only where an element's atoms differ by 0.05 e or more.", "A Bader charge is not an oxidation state: in a salt it's usually smaller, and in an alloy it also counts how the atoms share the space.", "Our own script averages the atoms' charges, and gives any maximum of the density on a bond between two like atoms of a non-metal or metalloid to those atoms.", "Electrons between the atoms, as in an electride, count as an atom's unless the density has a maximum there.", "The values leave out spin–orbit coupling."], "structure": {"cell": {"a": 4.673, "b": 6.535, "c": 9.088}, "sites": [["Nb", "2a", 0, 0, 0], ["Nb", "2b", 0.5, 0, 0.2479], ["Nb", "4d", 0, 0.2451, 0.7481], ["Nb", "4e", 0.5, 0.2462, 0.498], ["W", "2a", 0, 0, 0.4968], ["Mo", "2b", 0.5, 0, 0.7475]], "relaxed_in": "r²SCAN", "starting_structure": "a calculated one from the Alexandria database"}, "values": {"mean_charges_e": {"Nb": 0.27, "W": -0.98, "Mo": -0.64}, "charges_of_unlike_sites_e": {"Nb1": 0.13, "Nb2": 0.14, "Nb3": 0.34, "Nb4": 0.34}, "mean_basin_volumes_Å3": {"Nb": 16.4, "W": 21.0, "Mo": 19.1}}, "ground_state": {"method": "r²SCAN", "program": "our DFT code", "energy_above_hull_meV_per_atom": 19, "magnetic_order": "none"}, "run_times": {"this_property": ["Our DFT code, r²SCAN single point with Bader charges (8 atoms, 672 k-points): 43 s on 4 vCPUs (Intel Xeon)."]}}